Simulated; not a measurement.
{"formula": "C8H8Cl2CuNO2", "space_group": "P-1", "property": "relaxed structure and formation energy", "method": {"name": "r²SCAN+rVV10", "program": "dft", "known_error": "On molecular and organic crystals with hydrogen in our tests, none with a Hubbard U, it put 14 formation energies 0.1 eV per atom below their measured enthalpies, and made volumes 5% too small, on average. Its competing phases and elements may have used any of our builds. Put on one zero, their energies agreed within 0.13 meV per atom in nine of ten, but about one magnetic run in fifty ended in another state."}, "notes": ["The hull is built from a list of measured and predicted phases of these elements, in the same method. Most of those were relaxed by a learned potential and then loosely by DFT, which in a few left the potential's cell as it was.", "In our tests the cohesive energies of 22 transition metals missed by 0.4 eV per atom on average, and a compound carries its elements' errors in proportion.", "The formation energy leaves out zero-point energy, which matters with so much hydrogen, and in our tests those of compounds rich in N–H bonds lay 0.06 to 0.19 eV per atom below their measured enthalpies.", "The cohesive energy is relative to free atoms, and not to free molecules.", "An organic compound can lie far above the hull and still keep, since its bonds change only over high barriers.", "The groups are judged by their atoms' distances, and leave out bonds to metals.", "A label such as H1 counts that element's sites, in the structure's order.", "The formation energy is relative to N₂ molecules, H₂ molecules, fcc Cu, graphite, O₂ molecules and Cl₂ molecules.", "Our list of phases has no other structure of this formula, so none was compared.", "r²SCAN binds monovalent Cu in halides too weakly against divalent Cu and the metal, by 0.3 to 0.5 eV for each Cu atom in our tests against measurement. So it makes the real CuCl, CuBr and CuI unstable, and halides with less Cu too stable.", "r²SCAN+rVV10 puts Cu's and Ag's filled d levels too high, so such a compound's gap is typically 0.6 to 1.1 eV too narrow, and can close."], "values": {"formation_energy_eV_per_atom": -0.36, "energy_above_hull_meV_per_atom": 181, "cohesive_energy_eV_per_atom": 4.8, "band_gap_eV": 1.58, "gap_is_direct": false, "least_direct_gap_eV": 1.6, "density_g_per_cm3": 1.99, "volume_Å3_per_atom": 10.78, "magnetic_order": "none", "covalent_groups_of_non_metals_per_formula_unit": {"C8H8NO2": 1}, "dimensions_of_bonding": 0, "is_polar": false, "nearest_neighbours_Å": {"H–O": 1.01, "N–H": 1.03, "H–C": 1.08, "C–O": 1.24, "C–C": 1.37, "Cu–C": 2.02, "Cu–Cl": 2.22}, "neighbours": {"N": "1 H at 1.03 Å and 2 C at 1.34 and 1.35 Å (C–N–C 122°)", "H1, H2, H3, H4, H6 and H7": "1 C at 1.08 to 1.09 Å", "H5": "1 N at 1.03 Å, facing 1 Cl at 2.38 Å (N–H···Cl 133°)", "H8": "1 O at 1.01 Å, facing 1 O at 1.57 Å (O–H···O 175°)", "Cu": "2 C at 2.02 and 2.05 Å and 3 Cl (1 at 2.22, 1 at 2.28 and 1 at 2.55 Å) [1 more C at 2.77 Å]", "C1 and C5": "1 H at 1.08 Å, 1 N at 1.34 to 1.35 Å and 1 C at 1.37 Å (N–C–C 120°)", "C2 and C4": "1 H at 1.08 Å and 2 C at 1.37 to 1.41 Å (C–C–C 120°)", "C3": "3 C (1 at 1.40, 1 at 1.41 and 1 at 1.45 Å)", "C6 and C7": "1 H at 1.08 to 1.09 Å, 2 C at 1.39 to 1.47 Å (C–C–C 121 to 124°) and 1 Cu at 2.02 to 2.05 Å", "C8": "2 O at 1.24 and 1.32 Å (123° apart) and 1 C at 1.47 Å", "O1": "1 C at 1.24 Å", "O2": "1 H at 1.01 Å and 1 C at 1.32 Å", "Cl1": "1 Cu at 2.22 Å", "Cl2": "2 Cu at 2.28 and 2.55 Å (83° apart)"}, "shortest_distances_of_other_pairs_Å": {"Cu–Cu": 3.22}, "lowest_mixture_of_other_formulas": [{"formula": "C", "share_of_atoms": 0.364}, {"formula": "H2O", "space_group": "R-3", "share_of_atoms": 0.273, "formation_energy_eV_per_atom": -1.067, "structure_is_from": "the Materials Project"}, {"formula": "NH4Cl", "space_group": "P-43m", "share_of_atoms": 0.273, "formation_energy_eV_per_atom": -0.706, "structure_is_from": "the Materials Project"}, {"formula": "Cu3Cl4", "space_group": "I-42m", "share_of_atoms": 0.08, "formation_energy_eV_per_atom": -0.725, "structure_is_from": "OQMD"}, {"formula": "Cu", "share_of_atoms": 0.011}], "energy_above_that_mixture_meV_per_atom": 181}, "measured": ["Measured at an unlisted temperature: a = 7.211 Å, b = 8.568 Å, c = 8.729 Å, α = 76.58°, β = 79.86° and γ = 71.53° (Inorganic Chemistry, 2004; COD 4310395). The relaxed volume is 4.1% smaller. In the measured cell, the relaxed fractional coordinates put every atom but H within 0.08 Å of its measured place, and every H within 0.25 Å. A measured place of H is often rough, above all where it was found with X-rays, which hardly see H and put it too near the atom that it is bonded to.", "Measured: volume 11.33 Å³/atom (296 K, diffraction).", "Measured: volume 11.24 Å³/atom (296 K, diffraction)."], "structure": {"cell": {"a": 7.13, "b": 8.536, "c": 8.523, "alpha": 75.99, "beta": 78.73, "gamma": 71.89}, "sites": [["N", "2i", 0.1435, -0.0013, 0.3111], ["H", "2i", 0.0142, 0.0531, 0.8392], ["H", "2i", 0.104, 0.3602, 0.4139], ["H", "2i", 0.1463, 0.4135, 0.717], ["H", "2i", 0.215, 0.7536, 0.9069], ["H", "2i", 0.2221, 0.874, 0.3346], ["H", "2i", 0.2949, 0.0567, 0.4627], ["H", "2i", 0.3185, 0.4856, 0.9908], ["H", "2i", 0.4526, 0.9425, 0.9125], ["Cu", "2i", 0.4784, 0.4765, 0.6953], ["C", "2i", 0.0046, 0.0464, 0.2091], ["C", "2i", 0.0719, 0.2736, 0.3559], ["C", "2i", 0.072, 0.6701, 0.7515], ["C", "2i", 0.104, 0.7887, 0.825], ["C", "2i", 0.1792, 0.1074, 0.3841], ["C", "2i", 0.1841, 0.4936, 0.78], ["C", "2i", 0.303, 0.417, 0.9042], ["C", "2i", 0.3762, 0.2333, 0.9489], ["O", "2i", 0.3397, 0.135, 0.8814], ["O", "2i", 0.4862, 0.1838, 0.0689], ["Cl", "2i", 0.2149, 0.6365, 0.2394], ["Cl", "2i", 0.4925, 0.7122, 0.504]], "relaxed_in": "r²SCAN+rVV10", "before_relaxation": {"source": "a measured one from the Crystallography Open Database", "space_group": "P-1", "cell": {"a": 7.211, "b": 8.568, "c": 8.729, "alpha": 76.58, "beta": 79.86, "gamma": 71.53}, "sites": [["N", "2i", 0.1425, 0.0015, 0.3122], ["H", "2i", 0.0172, 0.0315, 0.833], ["H", "2i", 0.0943, 0.3511, 0.4032], ["H", "2i", 0.1339, 0.4173, 0.7417], ["H", "2i", 0.2018, 0.7569, 0.8868], ["H", "2i", 0.2105, 0.898, 0.3316], ["H", "2i", 0.277, 0.0748, 0.4489], ["H", "2i", 0.2903, 0.4845, 0.9788], ["H", "2i", 0.457, 0.9394, 0.915], ["Cu", "2i", 0.4828, 0.4745, 0.6928], ["C", "2i", 0.0041, 0.0476, 0.2136], ["C", "2i", 0.071, 0.275, 0.3538], ["C", "2i", 0.0734, 0.6713, 0.7484], ["C", "2i", 0.1054, 0.7894, 0.8183], ["C", "2i", 0.1787, 0.1107, 0.3817], ["C", "2i", 0.1886, 0.4926, 0.7767], ["C", "2i", 0.3054, 0.4191, 0.8967], ["C", "2i", 0.3799, 0.2354, 0.9439], ["O", "2i", 0.344, 0.1393, 0.8742], ["O", "2i", 0.4814, 0.1845, 0.0627], ["Cl", "2i", 0.2143, 0.6397, 0.2328], ["Cl", "2i", 0.4863, 0.7133, 0.5069]]}}, "notes_on_the_results": {"notes": ["DFT reaches this structure both by itself and after a learned potential has taken the relaxation's first steps. No distortion of lower symmetry was looked for, except any that an order of spins or orbitals brings, so the crystal may be unstable against one.", "Through its 3 Cl, Cu shares an edge with 1 Cu. That count leaves out N, C and O.", "The strongest bonds, judged by their lengths, form separate Cu₂C₁₆O₄N₂H₁₆Cl₄ groups, and the shortest contact between those is H–O at 1.57 Å. Between atoms other than H it is O–O at 2.58 Å.", "No moments survive from a start with parallel spins.", "The band gap is indirect, from the zone-boundary point k = (0, 0.5, 0) to the zone-boundary point k = (0, 0.5, 0.5). The least direct gap lies at Γ. Here k is in the reciprocal axes of the conventional cell."]}, "run_times": {"relaxation_and_ground_state": ["The learned potential PET-MAD, first guess at the structure, which DFT may not use (44 atoms): 30 s on 4 vCPUs (AMD EPYC).", "r²SCAN+rVV10 single point, 2 runs (44 atoms, 24 k-points, spin-polarised): 14 to 25 s each on 16 vCPUs (Intel Xeon).", "r²SCAN+rVV10 relaxation, 3 runs (44 atoms): from 32 s (96 k-points, 2 steps) to 67 s (24 k-points, 14 steps) on 16 vCPUs (Intel Xeon), summing to 2.4 min.", "r²SCAN+rVV10 single point with band energies, 2 runs (44 atoms, 24 k-points): 18 s (bands at 52 k-points) and 36 s (bands at 116 k-points) on 16 vCPUs (Intel Xeon).", "Together these used 65 vCPU-minutes."]}}